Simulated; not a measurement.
{"formula": "BaSr10Ca2", "space_group": "Fmmm", "property": "electric field gradients and quadrupole couplings", "method": {"name": "r²SCAN", "program": "dft", "known_error": "In our tests on 74 crystals, none a known magnet or with a U, 83 quadrupole couplings lay typically 10% from the measured ones, but small ones can be far off, and in four salts with nearly degenerate d orbitals Fe's Mössbauer splittings were mostly 1.6 to 3 times too large."}, "notes": ["The gradients are for atoms at rest. Vzz is the tensor's principal value of largest size. A coupling is the size of eQVzz/h, for the isotope's tabulated quadrupole moment Q (Stone, IAEA, INDC(NDS)-0833, 2021). A site's number counts its element's sites in the structure's order.", "The gradients are those of the magnetic state, whose order, uneven filling of the orbitals or slight distortion can give a site a gradient or an asymmetry that the structure's symmetry forbids. Where it makes a site's atoms differ, the largest is given. An NQR line leaves out the hyperfine field of that order, which would split it."], "caution": "Some of these results are doubtful; see the notes after them.", "structure": {"cell": {"a": 7.755, "b": 19.713, "c": 19.748}, "sites": [["Ba", "4a", 0, 0, 0], ["Sr", "8e", 0.25, 0.25, 0], ["Sr", "16m", 0, 0.1047, 0.3917], ["Sr", "16m", 0, 0.1746, 0.1797], ["Ca", "8d", 0.25, 0, 0.25]], "relaxed_in": "r²SCAN", "starting_structure": "a calculated one from the Alexandria database"}, "values": {"sites": {"Ba": {"Vzz_1e21_V_per_m2": -0.68, "asymmetry": 0.15, "Vzz_axis": "along b", "isotope": "137Ba", "quadrupole_coupling_size_MHz": 3.9, "highest_NQR_line_MHz": 1.96}, "Sr1": {"Vzz_1e21_V_per_m2": -1.28, "asymmetry": 0.52, "isotope": "87Sr", "quadrupole_coupling_size_MHz": 9.43, "highest_NQR_line_MHz": 1.54}, "Sr2": {"Vzz_1e21_V_per_m2": -1.99, "asymmetry": 0.07, "isotope": "87Sr", "quadrupole_coupling_size_MHz": 14.7, "highest_NQR_line_MHz": 2.45}, "Sr3": {"Vzz_1e21_V_per_m2": 2.65, "asymmetry": 0.07, "isotope": "87Sr", "quadrupole_coupling_size_MHz": 19.5, "highest_NQR_line_MHz": 3.25}, "Ca": {"Vzz_1e21_V_per_m2": -1.27, "asymmetry": 0.09, "isotope": "43Ca", "quadrupole_coupling_size_MHz": 1.25, "highest_NQR_line_MHz": 0.267}}}, "ground_state": {"method": "r²SCAN", "program": "dft", "energy_above_hull_meV_per_atom": 62, "magnetic_order": "antiferromagnetic"}, "notes_on_the_results": {"notes": ["At Ba, a coarser mesh of k-points changes the gradient by 8%.", "At Sr1, Sr2, Sr3 and Ca, a coarser mesh of k-points may change the gradient by up to a quarter, or by 0.04 × 10²¹ V/m² where it is small.", "The remaining notes are on the crystal's structure and ground state.", "DFT often gives a metal weak moments that the real one lacks, so this one's may not be real.", "Relaxing the crystal in its magnetic order failed or led to another order, so its structure is not its own minimum."]}, "run_times": {"this_property": ["r²SCAN single point with electric field gradients, 2 runs (26 atoms, spin-polarised): 15 min (48 k-points) and 33 min (64 k-points) on 16 vCPUs."]}}